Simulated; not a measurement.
{"property": "formation energy and charge levels of a defect in a 2D semiconductor or insulator", "host": "monolayer WSSe (Janus 2H)", "formula": "WSSe", "defect": "an adatom of H on the S face", "symbol": "H_ad", "series": ["Adatoms on the S face, in monolayer WSSe, with what is put in changing", "Monolayers with H as an adatom, with the host changing"], "method": "Plane-wave PAW DFT in our DFT code, on a free-standing monolayer that repeats only in its plane, with no symmetry and no vibrations. r²SCAN+rVV10 made 90 rough relaxations in a cell of 48 sites at one k-point, from different sites, remade bonds, random moves and net spins, and from the lowest neutral shapes among 120 relaxations in the learned potential PET-MAD and in another. r²SCAN+rVV10 relaxed the lowest few at each charge in the main cell of 108 sites at Γ, and HSE06, which has no dispersion here, relaxed the lowest few of those, and each charge's shape at the next. r²SCAN+rVV10 also tried HSE06's lowest. rev-vdW-DF2 relaxed only r²SCAN+rVV10's lowest, or failing that HSE06's. Each of these three functionals has its own lattice, which is held. Forces were brought under 0.025 eV/Å. The charges from −2 to +2 were tried. The screened hybrid is a single point on HSE06's structure. It is r²SCAN with a share of exact exchange that follows the sheet's calculated screening, from 7% at short range to 100% at long range. Spin–orbit coupling is only in the values that name it, which are single points with any moment along the normal. Each listed charge's lowest state in the main cell was tested by our DFT code's search for lower electronic states. A charged cell is corrected to a lone defect by our own form of the dielectric-slab correction (after Komsa and others, Phys. Rev. X 4, 031044), with r²SCAN+rVV10's static polarisabilities and the far atoms' potentials.", "lab_check_and_known_error": "This kind missed its lab check for levels, sites and ionisation energies, and passed it for the type of doping. The levels were measured by tunnelling in Mo and W dichalcogenides on substrates, while these sheets are free, and are themselves uncertain by 0.1 to 0.35 eV. With spin–orbit shifts added, HSE06's one-electron levels missed 21 measured depths by 0.30 eV on average (14% of the gap, against a mark of 10%), mostly by being shallower, and ordered 87% of clearly different pairs rightly. Its charge transition levels missed 12 by 0.29 eV (15%), the screened hybrid's by 0.27 (14%), and both ordered only 55% rightly. HSE06 had the measured type of doping in 24 of 26 cases, and the site, shape or spin in 10 of 14, some of them measured on thicker crystals, and two hosts' ionisation energies missed by 3% on average. Before doubtful measurements were set aside those were 25 of 29, 10 of 15 and, for three hosts, 6%. No formation energy was checked against a measurement. In r²SCAN+rVV10, and mostly in Mo and W dichalcogenides, a cell about twice as large moved formation energies and levels by 0.02 eV on average (under 1% of the mean energy or gap), though a shallow carrier's can move by 0.2. In that functional VASP repeated 49 formation energies to 0.02 eV on average (0.7% of their mean size), and 99 levels to under 0.01 eV (0.3% of the gap). In 59 cases from across this kind, a search with three times the starts found an HSE06 state that was over 0.1 eV lower (4% of a typical gap) at 10 of 195 charges, by up to 0.85 eV, though at none in a Mo or W dichalcogenide.", "definitions": "A defect counts as named while its guests stay near their sites and no other atom leaves its own by most of a bond. Other defects of the same atoms, such as swaps, weren't searched in full. Charge transition levels are thermodynamic, between the lowest shapes and spins found at each charge, and include the weakly screened energy of charging a sheet in vacuum. Of the band gaps, only the screened hybrid's and G₀W₀'s have that energy too, so a level just beyond another method's edge (a negative depth) can be inside a free sheet's gap. The screened hybrid's depths can be a few tenths of an eV too large, as its gap is mostly wider than G₀W₀'s and lacks spin–orbit coupling. A substrate or a dielectric would narrow the gap, and make donors and acceptors shallower. A carrier spreads over the cell if its mean weight on the outer half of the atoms is over 60% of that on all. A charge that is only such a carrier isn't counted, and a method that doesn't hold a charge has no value for its levels. A defect that is positive at mid-gap acts as a donor, and one that is negative as an acceptor, while a neutral one may still be a deep trap. There two charges are given where a level lies within 0.1 eV, and a neutral defect's spread carrier counts as given up. The screening length is 2π times the in-plane polarisability. One-electron levels are Kohn–Sham eigenvalues above that method's valence band, aligned by the far atoms with no charge correction. They're among the ten bands on either side of the last filled one, less those that spread over the cell. Without spin or spin–orbit coupling each holds two electrons. HSE06's solid reservoirs have r²SCAN+rVV10's cells, which are scaled to its own minimum unless they hold layers, chains or molecules. In a limit that is rich in one of the host's elements, the monolayer sets the other's, and no further compound is considered. A method in which the monolayer is unstable against its elements has no such limits. Heights count from the bent sheet, and nearest atoms are in Å from the defect's middle, with z along the normal. Moments are Hirshfeld's. A small v is a vacancy.", "notes": ["In HSE06 and r²SCAN+rVV10 neutral H_ad is metastable, since the same atoms are lower as another defect, which is described at the end. No barrier between them was calculated, and no other neutral value is of that form.", "At the charge +2, r²SCAN+rVV10 didn't hold a further hole at the defect.", "At the charge -2, r²SCAN+rVV10 didn't hold a further electron at the defect."], "host_values": {"vacuum": "Energies count from the mean of the two faces' vacuum levels. In HSE06 that of the S face, at positive z, lies 0.74 eV above the Se face's.", "lattice_constants_Å": {"HSE06": [3.222], "r²SCAN+rVV10": [3.234], "rev-vdW-DF2": [3.238]}, "bonds_in_HSE06_Å": {"W–S": [2.41], "W–Se": [2.52]}, "band_gap_eV": {"HSE06": 2.24, "screened hybrid": 2.76, "r²SCAN+rVV10": 1.85, "rev-vdW-DF2": 1.74, "r²SCAN+rVV10 with spin–orbit coupling": 1.58, "G₀W₀ from r²SCAN, on HSE06's structure": 2.54}, "valence_band_from_the_vacuum_eV": {"HSE06": -5.82, "screened hybrid": -6.12, "r²SCAN+rVV10": -5.67, "rev-vdW-DF2": -5.64, "r²SCAN+rVV10 with spin–orbit coupling": -5.43}, "static_screening_length_in_r²SCAN+rVV10_Å": 41.2, "formation_energy_eV_per_formula_unit": {"HSE06": -2.31, "r²SCAN+rVV10": -2.05, "rev-vdW-DF2": -1.95}}, "formation_energy_when_neutral_eV": {"caution": "Some of these results are doubtful; see the notes after them.", "from H₂ gas": {"HSE06": 1.88, "r²SCAN+rVV10": 1.83, "rev-vdW-DF2": 1.83}, "notes_on_the_results": {"caution": ["At the charge 0 the same atoms were 0.1 eV lower as another defect, in HSE06, which isn't counted."]}}, "energy_released_as_the_free_neutral_atom_joins_the_sheet_eV": {"HSE06": 0.39, "r²SCAN+rVV10": 0.51, "rev-vdW-DF2": 0.6}, "charge_with_the_Fermi_level_at_mid_gap": {"HSE06": "+1", "screened hybrid": "+1", "r²SCAN+rVV10": "+1", "rev-vdW-DF2": "+1"}, "charges_stable_within_the_gap": {"HSE06": [1, 0, -1], "screened hybrid": [1, 0, -1]}, "charge_transition_levels": [{"transition": "(+1/0)", "caution": "Some of these results are doubtful; see the notes after them.", "from_the_vacuum_eV": {"HSE06": -4.44, "screened hybrid": -4.51, "r²SCAN+rVV10": -4.53, "rev-vdW-DF2": -4.61, "r²SCAN+rVV10 with spin–orbit coupling": -4.53}, "above_the_valence_band_eV": {"HSE06": 1.37, "screened hybrid": 1.6, "r²SCAN+rVV10": 1.14, "rev-vdW-DF2": 1.03, "r²SCAN+rVV10 with spin–orbit coupling": 0.89}, "below_the_conduction_band_eV": {"HSE06": 0.87, "screened hybrid": 1.16, "r²SCAN+rVV10": 0.71, "rev-vdW-DF2": 0.71, "r²SCAN+rVV10 with spin–orbit coupling": 0.69}, "notes_on_the_results": {"caution": ["At the charge +1 the same atoms were 0.3 eV lower as another defect, in r²SCAN+rVV10's rough search, which isn't counted. At the charge 0 the same atoms were 0.1 eV lower as another defect, in HSE06, which isn't counted."]}}, {"transition": "(0/-1)", "caution": "Some of these results are doubtful; see the notes after them.", "from_the_vacuum_eV": {"HSE06": -3.75, "screened hybrid": -3.78, "r²SCAN+rVV10": -3.83, "rev-vdW-DF2": -4.03, "r²SCAN+rVV10 with spin–orbit coupling": -3.84}, "above_the_valence_band_eV": {"HSE06": 2.07, "screened hybrid": 2.33, "r²SCAN+rVV10": 1.84, "rev-vdW-DF2": 1.61, "r²SCAN+rVV10 with spin–orbit coupling": 1.59}, "below_the_conduction_band_eV": {"HSE06": 0.17, "screened hybrid": 0.43, "r²SCAN+rVV10": 0.01, "rev-vdW-DF2": 0.13, "r²SCAN+rVV10 with spin–orbit coupling": -0.01}, "notes_on_the_results": {"caution": ["At the charge 0 the same atoms were 0.1 eV lower as another defect, in HSE06, which isn't counted."]}}], "agreement_of_the_methods": "HSE06, r²SCAN+rVV10 and rev-vdW-DF2 agree on the sign of the formation energy from the elements, and span 0.05 eV, or 3% of the largest. HSE06, screened hybrid, r²SCAN+rVV10 and rev-vdW-DF2 agree on its charge at mid-gap. From the vacuum, the 4 functionals' (+1/0) levels span 0.17 eV, or 8% of HSE06's gap. From the vacuum, the 4 functionals' (0/-1) levels span 0.28 eV, or 13% of HSE06's gap.", "states": [{"charge": 1, "method": "HSE06", "net_spin_μB": 0, "structure": "One H lies 1.25 Å beyond the sheet's outer plane of atoms, in line with a site of S along the normal, with 1 S at 1.35 Å.", "Bader_charges_e": ["H +0.10"], "one_electron_levels_in_the_gap_eV": {"HSE06": [], "r²SCAN+rVV10 with spin–orbit coupling": []}, "charge_correction_eV": 0.81, "nearest_atoms": ["H 0.00 0.00 2.88", "S 0.00 0.00 1.52", "W -1.66 0.96 0.11", "W 0.00 -1.92 0.11", "W 1.67 0.96 0.11", "S -3.25 0.00 1.63", "S -1.63 -2.82 1.63", "S -1.62 2.82 1.63", "S 1.63 2.82 1.63", "S 1.63 -2.82 1.64", "S 3.26 0.00 1.63"]}, {"charge": 0, "method": "HSE06", "net_spin_μB": 1, "structure": "One H lies 1.12 Å beyond the sheet's outer plane of atoms, leaning from its nearest atom, with 1 S at 1.40 Å.", "largest_moments_μB": ["W 0.56", "S 0.13", "H 0.10"], "Bader_charges_e": ["H +0.02"], "one_electron_levels_in_the_gap_eV": {"HSE06": ["0.79: up, filled, 52% on W, 24% on S, 13% on Se, 10% on H", "2.02: down, empty, 51% on W, 22% on S, 17% on Se, 9% on H"], "r²SCAN+rVV10 with spin–orbit coupling": ["0.65: filled", "1.36: empty"]}, "nearest_atoms": ["H 0.00 0.00 2.76", "S 0.00 -1.01 1.80", "S 1.62 1.66 1.64", "S -1.62 1.66 1.64", "W 1.61 -0.22 0.14", "W -1.61 -0.22 0.14", "S 3.23 -1.18 1.64", "S -3.23 -1.18 1.64", "W 0.00 2.57 0.11"], "next_states_found": [{"higher_by_eV": {"HSE06": 0.24}, "net_spin_μB": 1, "structure": "One H lies 1.19 Å beyond the sheet's outer plane of atoms, in line with a site of S along the normal, with 1 S at 1.35 Å."}]}, {"charge": -1, "method": "HSE06", "net_spin_μB": 0, "structure": "One H lies 1.14 Å beyond the sheet's outer plane of atoms, leaning from its nearest atom, with 1 S at 1.42 Å. Of the host's atoms, these have drawn apart: S–W from 2.41 to 2.89 Å.", "Bader_charges_e": ["H -0.06"], "one_electron_levels_in_the_gap_eV": {"HSE06": ["1.32: filled, 56% on W, 21% on S, 15% on Se, 8% on H"], "r²SCAN+rVV10 with spin–orbit coupling": ["1.05 (×2): filled"]}, "charge_correction_eV": 0.76, "nearest_atoms": ["H 0.00 0.00 2.79", "S 0.00 -1.12 1.92", "S 1.61 1.47 1.65", "S -1.62 1.47 1.65", "W 1.56 -0.43 0.17", "W -1.56 -0.43 0.17", "W 0.00 2.38 0.12", "S 3.21 -1.39 1.63", "S -3.22 -1.39 1.63"]}], "lowest_neutral_shapes_of_the_search": [{"method": "r²SCAN+rVV10, roughly, in the small cell", "above_the_lowest_eV": 0.0, "net_spin_μB": 1, "structure": "One H lies 1.12 Å beyond the sheet's outer plane of atoms, leaning from its nearest atom, with 1 S at 1.41 Å."}, {"method": "r²SCAN+rVV10, roughly, in the small cell", "above_the_lowest_eV": 0.2, "net_spin_μB": 1, "structure": "One H lies 1.38 Å beyond the sheet's outer plane of atoms, leaning from its nearest atom, with 1 S at 1.41 Å."}, {"method": "r²SCAN+rVV10, roughly, in the small cell", "above_the_lowest_eV": 0.28, "net_spin_μB": 1, "structure": "One H lies 1.20 Å beyond the sheet's outer plane of atoms, in line with a site of S along the normal, with 1 S at 1.36 Å."}, {"method": "r²SCAN+rVV10, roughly, in the small cell", "above_the_lowest_eV": 0.43, "net_spin_μB": 1, "structure": "One H lies 0.49 Å beyond the sheet's outer plane of atoms, leaning from its nearest atom, with 1 S at 1.36 Å. Of the host's atoms, these have drawn apart: S–W from 2.41 to 3.07 Å."}], "the_same_neutral_atoms_as_another_defect": {"lower_by_eV": {"HSE06": 0.15, "r²SCAN+rVV10": 0.19}, "method": "HSE06", "net_spin_μB": 1, "structure": "One H lies 0.06 Å from the sheet's middle plane, bridging two atoms, with 3 W at 1.84 (×2) and 2.17 Å."}, "run_times": ["r²SCAN+rVV10 single point in our DFT code (48 atoms): 16 s on 4 vCPUs (AMD EPYC).", "r²SCAN+rVV10 rough relaxations of the search, up to eight in turn, in our DFT code, 17 runs (49 atoms): 61 to 1,756 s each on 4 vCPUs (AMD EPYC, Intel Xeon).", "relaxations with a learned potential, and not DFT (49 atoms): 9 s on one shared H100.", "relaxations with the learned potential PET-MAD, and not DFT (49 atoms): 81 s on 16 vCPUs (AMD EPYC).", "r²SCAN+rVV10 single point in our DFT code, 5 runs (108 to 109 atoms): 44 to 168 s each on 16 vCPUs (AMD EPYC, Intel Xeon).", "r²SCAN+rVV10 relaxation in our DFT code, 11 runs (109 atoms): 51 to 498 s each on 16 vCPUs (AMD EPYC, Intel Xeon).", "HSE06 single point in our DFT code (108 atoms): 11 s on one H200.", "HSE06 relaxation in our DFT code, 5 runs (109 atoms): 178 to 644 s each on 16 vCPUs (AMD EPYC, Intel Xeon).", "r²SCAN+rVV10 search for a lower electronic state in our DFT code, 4 runs (109 atoms): 213 to 750 s each on 16 vCPUs (AMD EPYC, Intel Xeon).", "HSE06 search for a lower electronic state in our DFT code, 4 runs (109 atoms): 39 to 58 s each on one H200.", "HSE06 relaxation in our DFT code, 4 runs (109 atoms): 14 to 33 s each on one H200.", "screened hybrid single point in our DFT code (108 atoms): 29 s on one H200.", "screened hybrid single point with a search for a lower electronic state in our DFT code, 3 runs (109 atoms): 43 to 104 s each on one H200.", "rev-vdW-DF2 single point in our DFT code (108 atoms): 94 s on 16 vCPUs (Intel Xeon).", "rev-vdW-DF2 relaxation with a search for a lower electronic state in our DFT code, 3 runs (109 atoms): 70 to 302 s each on 16 vCPUs (AMD EPYC, Intel Xeon).", "r²SCAN+rVV10 spin–orbit single point in our DFT code (108 atoms): 13 s on one H200.", "r²SCAN+rVV10 spin–orbit single point with a search for a lower electronic state in our DFT code, 3 runs (109 atoms): 19 to 34 s each on one H200."]}